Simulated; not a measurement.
{"film": "amorphous InGaZnO₄ of low density (5.53 g/cm³)", "defect": "one H in an oxygen vacancy", "method": "Plane-wave PAW DFT in VASP 6.6.1, with the potentials In_d, Ga_d_GW, Zn, O and H, at 450 eV, in a periodic amorphous cell of about 72 metal atoms, made self-consistent at the one k-point (¼, ¼, ¼). Each run begins with a rough one in PBEsol, which in a charged cell gives a BRMIX warning, as it starts from neutral atoms. Every run is a single point at a structure that r²SCAN relaxed in our DFT code, in a cell that a learned potential had quenched. A defect's structure is a minimum from a search about one site. It needn't be the lowest there, nor its charge the stable one. The cell has one defect for about 100 O, and a uniform background cancels any charge. Its O are matched to the perfect film's by the least movement, which also names any vacant site, and a distance from the defect is from the nearest of that site and its H. r²SCAN and LAK are meta-GGAs, and HSE06 is a screened hybrid. A hyperfine coupling, as ESR or ENDOR sees it, is between the cell's one unpaired electron and a nucleus, with the atoms at rest, scalar relativity and no spin–orbit coupling. It has an isotropic (Fermi contact) part and a dipolar one, and its principal values include both. The core's polarisation is included for O, and left out for the metals. The nuclear g-factors are 5.586 for ¹H, −0.758 for ¹⁷O, 1.231 for ¹¹⁵In, 1.344 for ⁶⁹Ga and 0.350 for ⁶⁷Zn, from PySCF's table. An atom's spin is that within its own sphere, so the atoms' spins add up to less than one, and H's small sphere holds only about 37% of a neutral H atom's. The spread is the share of the atoms over which the spin lies, by the participation ratio of their spins' sizes. The pattern's standard deviation is that in field of all the ESR lines together, resolved splittings included, from the couplings of all the cell's In, Ga and H, taken as those isotopes, over all directions, at a g of 2 and in a much greater field. It isn't one line's width, and where one nucleus gives most of it, ESR may see separate lines. In, Ga and Zn count as bonded to O within 2.65, 2.35 and 2.5 Å, and to H within 2.45, 2.2 and 2.25, and H to O within 1.3.", "film's_making": "The film is modelled by 8 cubic, periodic and stoichiometric cells of 168 atoms, with no surface and no hydrogen of their own. A learned potential cooled each from a melt, at 10 K/ps from 1,900 to 700 K, in a swollen box that it then released, which left it less dense, with wider voids. r²SCAN relaxed the cells to zero pressure, though a cube keeps a shear stress of about 1 GPa, and aged them: it put a vacancy (neutral, and +2) or a proton at each O, or a hydride beside each metal atom, relaxed, undid that and relaxed again, and kept any form that was over 0.04 eV lower with no O–O or metal–metal bond. A wider search can still find lower ones. A sputtered or ALD film isn't made so, and its structure may differ.", "known_errors": "Such a form is almost never the stable one, and many sites have none. Of about 2,100, 99% lay over the mean of the two neighbouring charges in HSE06, and a neutral H atom by 1.7 to 3.2 eV. In eight small radicals in r²SCAN, each element's largest principal values were on average within 3% of those of PySCF with all electrons. In another, whose spin lies in a p orbital of O, r²SCAN's isotropic part there was 50% too large, and HSE06's 4%. At a Zn with spin in its d shell, the core's term that is left out can exceed the isotropic coupling. In six defects' cells in r²SCAN, four k-points moved the largest isotropic coupling by at most 3%, though in three the gap closed, so a larger cell, which wasn't tried, might not hold the electron so. LAK's and HSE06's values are at r²SCAN's structure, and would differ at their own. No second code has repeated a film.", "lab_check": "Against the largest principal values at ten nuclei, of interstitial Zn in ZnSe, H in CaF₂, muonium in MgO and the radicals ZnH, GaO and InO, HSE06's median miss was 5%, with eight within 30%, which passes our bars of 15% and three quarters. r²SCAN's was 5%, and LAK's 6%. But the only Ga and In among them, in GaO and InO, were 46 and 68% too small in HSE06, 30 and 44% in r²SCAN, and 10 and 12% in LAK. We found no measured coupling of a vacancy, or in a film.", "series": "Hyperfine couplings: single H atoms in oxygen vacancies in amorphous InGaZnO₄ of low density (5.53 g/cm³)", "cell": {"name": "cell 3, site 93, from a later search", "atoms_with_no_defect": "In24 Ga24 Zn24 O96", "side_Å": 13.13, "film's_density_g/cm³": 5.53}, "charge": "0", "hydrogen_is": "H on metal", "metals_about_the_vacant_site_in_the_perfect_film": "InZn2", "atoms_within_4_Å_of_the_defect_or_described_below,_by_their_numbers_in_this_cell,_xyz_in_Å": "the vacant site: 0.38 0.15 0.01; H 167: 0.00 0.00 0.00; Zn 50: 0.91 0.14 1.36; In 20: -0.48 -1.93 -0.25; Zn 62: 0.00 2.28 0.60; O 104: 1.50 -1.94 -1.22; O 138: -0.95 1.44 -2.21; O 130: 2.16 -1.30 1.66; O 141: -1.65 -1.81 1.42; O 162: 2.19 1.26 -2.11; Ga 42: 2.19 -0.58 -2.32; O 135: -1.88 2.51 0.47; O 81: -2.02 -1.90 -1.68; O 131: 0.54 -0.17 3.27; O 155: 1.02 3.41 -0.56; Zn 59: 2.88 2.41 -0.69; Zn 52: 2.98 -2.21 0.22; In 8: -1.62 -0.30 -3.13; O 154: 0.65 -0.70 -3.62; In 7: 0.69 2.75 -2.71; O 94: 3.98 -0.76 -0.69; O 113: 3.73 1.87 0.96; In 2: -1.17 -1.47 3.42; O 105: 0.19 -3.91 0.27; Ga 33: 1.22 5.24 -1.08", "about_this_form": ["In r²SCAN this form's highest filled level lies over the conduction edge or within 0.3 eV of it, so in a larger cell the band may take its electrons."], "electrons": "one more than O²⁻, OH⁻, H⁻ and H₂ need", "spin's_spread": {"r²SCAN": 0.049, "LAK": 0.048, "HSE06": 0.043}, "atom_with_the_most_spin_in_its_sphere": {"r²SCAN": "Zn 62", "LAK": "Zn 62", "HSE06": "Zn 62"}, "nuclei,_which_are_any_H_and_the_atoms_with_the_most_spin_or_contact_density": [{"nucleus": "¹H of atom 167", "neighbours_(and_how_many_O_each_metal_has)": "Zn at 1.64 Å (2 O), In at 2.01 Å (4 O); nearest O at 2.74 and 2.80 Å", "spin_in_s,_p_and_d": {"r²SCAN": "0.037 0.002 0.000", "LAK": "0.032 0.002 0.000", "HSE06": "0.033 0.002 0.000"}, "isotropic_coupling_MHz": {"r²SCAN": 148, "LAK": 125, "HSE06": 128}, "principal_values_MHz": {"r²SCAN": [141, 143, 160], "LAK": [118, 120, 139], "HSE06": [120, 122, 141]}}, {"nucleus": "⁶⁷Zn of atom 62", "neighbours": "O at 1.89 and 1.92 Å; nearest metal Zn at 2.45 Å", "from_the_defect_Å": 2.24, "in_the_perfect_film": "O at 1.84, 1.94, 2.10 and 2.12 Å; nearest metal In at 2.85 Å", "moved_from_there_Å": 1.14, "spin_in_s,_p_and_d": {"r²SCAN": "0.095 0.062 0.002", "LAK": "0.101 0.069 -0.001", "HSE06": "0.103 0.064 0.003"}, "isotropic_coupling_MHz": {"r²SCAN": 437, "LAK": 447, "HSE06": 462}, "principal_values_MHz": {"r²SCAN": [425, 430, 457], "LAK": [434, 438, 468], "HSE06": [450, 453, 483]}}, {"nucleus": "⁶⁷Zn of atom 50", "neighbours": "O at 1.94 and 1.97 Å; H at 1.64 Å; nearest metal Zn at 2.45 Å", "from_the_defect_Å": 1.45, "in_the_perfect_film": "O at 1.87, 1.98, 2.02 and 2.13 Å; nearest metal Ga at 2.60 Å", "moved_from_there_Å": 0.8, "spin_in_s,_p_and_d": {"r²SCAN": "0.032 0.056 0.019", "LAK": "0.035 0.060 0.016", "HSE06": "0.036 0.061 0.017"}, "isotropic_coupling_MHz": {"r²SCAN": 148, "LAK": 150, "HSE06": 160}, "principal_values_MHz": {"r²SCAN": [134, 139, 170], "LAK": [137, 141, 173], "HSE06": [146, 150, 183]}}, {"nucleus": "¹¹⁵In of atom 20", "neighbours": "O at 2.05, 2.10, 2.15 and 2.20 Å; H at 2.01 Å; nearest metal Zn at 2.97 Å", "from_the_defect_Å": 2.01, "in_the_perfect_film": "O at 2.05, 2.11, 2.14, 2.19 and 2.22 Å; nearest metal In at 3.17 Å", "moved_from_there_Å": 0.18, "spin_in_s,_p_and_d": {"r²SCAN": "0.020 0.023 0.008", "LAK": "0.020 0.024 0.007", "HSE06": "0.023 0.024 0.008"}, "isotropic_coupling_MHz": {"r²SCAN": 609, "LAK": 560, "HSE06": 620}, "principal_values_MHz": {"r²SCAN": [579, 583, 664], "LAK": [530, 533, 616], "HSE06": [589, 592, 679]}}, {"nucleus": "¹⁷O of atom 155", "neighbours_(and_how_many_O_each_metal_has)": "Ga at 1.91 Å (4 O), Zn at 1.92 Å (2 O), Zn at 2.12 Å (4 O), In at 2.27 Å (6 O)", "from_the_defect_Å": 3.37, "in_the_perfect_film": "Ga at 1.93 Å (4 O), Zn at 2.11 Å (4 O), Zn at 2.12 Å (4 O), In at 2.24 Å (6 O)", "moved_from_there_Å": 0.28, "spin_in_s,_p_and_d": {"r²SCAN": "0.006 0.032 0.000", "LAK": "0.006 0.037 0.000", "HSE06": "0.006 0.031 0.000"}, "isotropic_coupling_MHz": {"r²SCAN": -54.9, "LAK": -55.7, "HSE06": -55.2}, "principal_values_MHz": {"r²SCAN": [-48.3, -48.7, -67.5], "LAK": [-48.9, -49.1, -69.1], "HSE06": [-48.6, -49.1, -67.8]}}, {"nucleus": "¹⁷O of atom 131", "neighbours_(and_how_many_O_each_metal_has)": "Zn at 1.94 Å (4 O), Zn at 1.97 Å (2 O), Ga at 1.97 Å (4 O), In at 2.15 Å (5 O)", "from_the_defect_Å": 3.28, "in_the_perfect_film": "Ga at 1.94 Å (4 O), Zn at 1.95 Å (4 O), Zn at 2.13 Å (4 O), In at 2.17 Å (5 O)", "moved_from_there_Å": 0.17, "spin_in_s,_p_and_d": {"r²SCAN": "0.004 0.033 0.000", "LAK": "0.004 0.037 0.000", "HSE06": "0.004 0.031 0.000"}, "isotropic_coupling_MHz": {"r²SCAN": -32.9, "LAK": -34.6, "HSE06": -31.5}, "principal_values_MHz": {"r²SCAN": [-26.0, -26.2, -46.6], "LAK": [-27.5, -27.8, -48.6], "HSE06": [-24.9, -25.1, -44.5]}}, {"nucleus": "⁶⁹Ga of atom 33", "neighbours": "O at 1.83, 1.84, 1.86 and 1.91 Å; nearest metal In at 3.02 Å", "from_the_defect_Å": 5.27, "in_the_perfect_film": "O at 1.83, 1.85, 1.88 and 1.93 Å; nearest metal In at 2.96 Å", "moved_from_there_Å": 0.23, "spin_in_s,_p_and_d": {"r²SCAN": "0.003 0.003 0.001", "LAK": "0.002 0.003 0.001", "HSE06": "0.002 0.003 0.001"}, "isotropic_coupling_MHz": {"r²SCAN": 54.2, "LAK": 45.5, "HSE06": 45.2}, "principal_values_MHz": {"r²SCAN": [52.0, 52.0, 58.5], "LAK": [43.2, 43.3, 50.0], "HSE06": [43.0, 43.0, 49.6]}}], "ESR_pattern's_standard_deviation_mT": {"whole": {"r²SCAN": 63.0, "LAK": 57.8, "HSE06": 64.0}, "without_the_nucleus_that_adds_most": {"r²SCAN": 6.8, "LAK": 5.3, "HSE06": 5.0}}, "run_times": ["r²SCAN single point with spin, and hyperfine couplings, in VASP (168 atoms): 1,990 s on 16 vCPUs (Intel Xeon).", "LAK single point with spin, and hyperfine couplings, in VASP (168 atoms): 2,335 s on 16 vCPUs (AMD EPYC).", "HSE06 single point with spin, and hyperfine couplings, in VASP (168 atoms): 3,576 s on 32 vCPUs (Intel Xeon)."]}